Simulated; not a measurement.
{"formula": "YTaO4", "space_group": "P2/c", "property": "effective masses", "method": {"name": "r²SCAN without spin–orbit coupling or phonons, as the bare bands' conductivity masses, averaged over each edge's carriers at 300 K", "program": "The DFT code and BoltzTraP2 26.3.1", "known_error": "In our tests against HSE06 with spin–orbit coupling, r²SCAN's mean masses were 8% off for the electrons of 12 semiconductors and 13% off for the holes of nine, which were mostly too light."}, "notes": ["A carrier's mass is the harmonic mean over directions.", "The distance to the next band is the least at one k-point, among the states within 0.1 eV of the edge.", "Coordinates of k are in the reciprocal axes of the conventional cell.", "The remaining notes are on the crystal's structure and ground state.", "In a wide-gap oxide of Ti, V, Nb, Ta, Mo or W, the gap in r²SCAN is typically 0 to 15% below the measured edge of absorption, by our tests."], "values": {"electron_mass_mₑ": 1.9, "electron_masses_by_direction_mₑ": {"at 35° from c": 1.2, "at 35° from the normal to the bc plane": 2.4, "along b": 2.6}, "electron_density_of_states_mass_mₑ": 3.0, "effective_density_of_conduction_states_at_300_K_per_cm3": 1.3e+20, "conduction_bottom_at": "near k = (0.34, 0.5, 0.36)", "distance_to_the_next_conduction_band_eV": 0.12, "hole_mass_mₑ": 2.4, "hole_masses_by_direction_mₑ": {"at 40° from c": 1.4, "along b": 3.2, "at 40° from the normal to the bc plane": 4.6}, "hole_density_of_states_mass_mₑ": 2.4, "effective_density_of_valence_states_at_300_K_per_cm3": 9.5e+19, "valence_top_at": "Γ", "distance_to_the_next_valence_band_eV": 0.09}, "structure": {"cell": {"a": 5.115, "b": 5.459, "c": 5.305, "beta": 96.47}, "sites": [["Y", "2e", 0, 0.2339, 0.25], ["Ta", "2f", 0.5, 0.6947, 0.25], ["O", "4g", 0.2513, 0.0841, 0.5994], ["O", "4g", 0.2683, 0.4367, 0.9925]], "relaxed_in": "r²SCAN", "starting_structure": "a measured one from the Crystallography Open Database"}, "ground_state": {"method": "r²SCAN", "program": "dft", "energy_above_hull_meV_per_atom": 0, "magnetic_order": "none"}, "run_times": {"this_property": ["r²SCAN single point with band energies, 5 runs (12 atoms, 72 k-points): from 6 s (bands at 111 k-points) to 12 s (bands at 320 k-points) on 16 vCPUs, summing to 44 s.", "r²SCAN single point with band energies (12 atoms, 72 k-points, bands at 1 k-point): 7 s on 4 vCPUs (Intel Xeon).", "BoltzTraP2, band interpolation and Boltzmann transport (12 atoms, 6 bands, 621 irreducible k-points): 10 s on 4 vCPUs (AMD EPYC).", "Together these used 13 vCPU-minutes."]}}